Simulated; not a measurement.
{"stack_from_the_bottom_up": "Ru(0001) | Rh2Si(010)", "subject": "The electrical resistance and the adhesion of a clean, sharp join of two conductors, as at the floor of a via in a chip's wiring.", "series": ["Sharp joins with Ru(0001) (what changes is the other conductor, and with it the match of the lattices)", "Sharp joins with Rh2Si(010) (what changes is the other conductor, and with it the match of the lattices)"], "method": {"structure": "Plane-wave PAW r²SCAN in our DFT code, at 0 K, with a smooth cutoff centred on 450 eV and no spin–orbit coupling. The slab has 120 atoms and 78 Å², with vacuum beyond it and a dipole correction. Its crystals share one plane lattice, at which each bulk was relaxed along the normal. Each lead's outer planes keep that bulk's spacing, and the upper ones move as one block. The rest was relaxed with 10 k-points in the plane and 0.2 eV of Gaussian smearing, without spin.", "search": "The learned potentials PET-MAD-XS and PET-MAD proposed forms, in 405 relaxations and short anneals. Those varied each crystal's translation and twin, and the number of each lead's atoms at its face (by whole formula units), which come from or go to its bulk. 2 of 2 independent searches ended within 0.01 J/m² of PET-MAD's lowest. r²SCAN relaxed 2 forms, and the lowest that kept both leads' crystals whole is given. The faces, their terminations and orientation, and the repeat were chosen, and not searched. The interfaces were kept sharp, so mixing and reaction weren't tried.", "resistance": "Landauer transmission at zero bias between two semi-infinite perfect crystals, from plane-wave PAW DFT in our DFT code, in r²SCAN, PBEsol and LAK (the meta-GGA of Lebeda, Aschebrock and Kümmel), all on one structure. The junction's potential comes from a slab of 252 atoms, with about 15 Å or more of each crystal, k-points that span 38 Å or more, a Gaussian smearing of 0.1 eV and no search for lower electronic states. Each crystal's potential comes from a bulk run of its own. The plane waves fade out smoothly around 450 eV in r²SCAN, 360 eV in PBEsol and 570 eV in LAK. The conductance per area, G, is averaged over the electrons' energies at 300 K, with the atoms at rest, and is summed over 74 inequivalent k-points in r²SCAN, on a fixed mesh of 18×8. With G₁ and G₂ the perfect crystals' ballistic conductances, the specific resistance is 1/G − (1/G₁ + 1/G₂)/2, a formula that takes the arriving electrons' directions to be randomised. 1 fΩ m² is 10⁻¹⁵ Ω m².", "adhesion": "The work of adhesion parts two materials. A bare lead is left with a perfect, pure face, for which any atoms come from or go to its bulk. Each half keeps the stack's plane lattice, and was shaken and relaxed by r²SCAN, with no search for reconstructions. The energies are single points with 22 k-points and 0.15 eV of smearing, extrapolated to none, each with a search for lower electronic states, which tries other magnetic orders in r²SCAN only. PBEsol and RPBE use r²SCAN's structures, scaled evenly to their own mean volume of the two leads."}, "checks_and_errors": {"resistance": "This method missed its lab check. On sharp joins of 27 pairs of elemental metals, the main method differed from the resistances measured in cold, mostly sputtered multilayers by a factor of 1.8 on average, with 16 too high, and several off by over threefold. A magnet counted by a quarter of the sum of its two spins' resistances. Without the 4 pairs that mix most in those samples the mean factor was 1.6. Where two pairs' measurements differ by over 75%, it ordered them rightly 83% of the time. Through a layer of h-BN it was many orders of magnitude under the one measurement, whose transferred sheet may not have been in clean contact. We found no usable measurement for a conducting liner, a residue or a compound's join. As a second code, SIESTA with TBtrans repeated 88 of our smaller junctions in PBEsol, on the same structures and by the same formula. Of those, 53 had a liner or residue, and 81 were drawn at random. It gave no result on 2 more. It hadn't finished 2 more. Our DFT code's whole resistance differed from SIESTA's by a median 1.9%, and by at most 17%.", "adhesion": "Works of adhesion missed our lab check, on 12 similar pairs, nearly all with Cu. Clean cells at 0 K differed from the measurements, most of which were made hot, by 99% of their size on average (10 too high).", "our_tests_of_these_stacks": "In 12 stacks, longer leads with refined k-points moved the resistance by under 4%, but by 9% through graphene. In eight, denser k-points moved the work by under 1%. Relaxing 4 Å more of each lead moved the work by up to 3%, and the resistance by up to 4% in six joins and by 5, 9 and 21% through three crystalline films. In 12 joins drawn at random, a search of twice the effort from another seed found a form over 0.01 J/m² lower once, by 0.02 J/m². Another orientation can change both values far more. ", "limits": "A real join is often rough, mixed or contaminated. A small repeat has no widely spaced misfit dislocations, and fixes the crystals' orientation and strain."}, "layers_in_r²SCAN": {"lower Ru": {"crystal": "hcp", "surface_cells": 12, "principal_strains_in_the_plane_percent": [2.4, 0.5], "strain_along_the_normal_percent": -0.8}, "upper Rh2Si": {"crystal": "space group Pnma", "axes_of_its_indices_A": [5.5, 3.9, 7.4], "surface_cells": 2, "principal_strains_in_the_plane_percent": [-0.5, -2.3], "strain_along_the_normal_percent": 1.6, "least_angle_between_its_closest_rows_and_those_of_the_crystal_below_deg": 3}, "atoms_added_to_the_lower_and_the_upper_lead's_perfect_face": [0, 0]}, "resistance": {"by_method": {"r²SCAN": {"specific_resistance_fOhm_m2": 2.0, "conductance_per_fOhm_m2": 0.3001, "perfect_crystal's_ballistic_conductance_per_fOhm_m2": {"lower Ru": 1.66, "upper Rh2Si": 0.485}, "percent_of_channels_reflected": {"lower Ru": 81.9, "upper Rh2Si": 38.1}, "percent_that_must_reflect_for_want_of_a_channel_at_the_same_wavevector_of_this_cell": {"lower Ru": 71.0, "upper Rh2Si": 1.0}, "change_in_the_resistance_on_every_other_k_point_percent": -0.2}, "PBEsol": {"specific_resistance_fOhm_m2": 1.98, "conductance_per_fOhm_m2": 0.303, "perfect_crystal's_ballistic_conductance_per_fOhm_m2": {"lower Ru": 1.65, "upper Rh2Si": 0.491}, "percent_of_channels_reflected": {"lower Ru": 81.6, "upper Rh2Si": 38.2}, "percent_that_must_reflect_for_want_of_a_channel_at_the_same_wavevector_of_this_cell": {"lower Ru": 70.0, "upper Rh2Si": 0.0}, "change_in_the_resistance_on_every_other_k_point_percent": -0.3}, "LAK": {"specific_resistance_fOhm_m2": 2.02, "conductance_per_fOhm_m2": 0.2969, "perfect_crystal's_ballistic_conductance_per_fOhm_m2": {"lower Ru": 1.67, "upper Rh2Si": 0.478}, "percent_of_channels_reflected": {"lower Ru": 82.2, "upper Rh2Si": 37.9}, "percent_that_must_reflect_for_want_of_a_channel_at_the_same_wavevector_of_this_cell": {"lower Ru": 72.0, "upper Rh2Si": 1.0}, "change_in_the_resistance_on_every_other_k_point_percent": -1.4}}, "range_across_methods_as_percent_of_their_mean": 2.2, "what_it_adds_to_a_via_of_10_by_10_nm_in_r²SCAN_ohm": 20.0, "specific_resistance_if_the_join_scattered_every_electron_at_random_from_r²SCAN's_leads_fOhm_m2": 1.33}, "adhesion": {"lower Ru | upper Rh2Si": {"work_of_adhesion_J_m2": {"r²SCAN": 4.08, "PBEsol": 4.45, "RPBE": 3.35}, "work_functions_of_the_parted_faces_in_r²SCAN_eV": {"lower half": 4.9, "upper half": 4.85}}}, "other_low_forms": [{"r²SCAN_energy_over_the_given_form_J_m2": 0.024, "r²SCAN_specific_resistance_fOhm_m2": 2.02}], "with_copper_for_comparison": {"Cu(111) | Ru(0001)": {"specific_resistance_fOhm_m2": {"r²SCAN": 1.05, "PBEsol": 1.06, "LAK": 1.04}, "work_of_adhesion_J_m2": {"r²SCAN": 3.33, "PBEsol": 3.56, "RPBE": 2.57}}, "Cu(111) | Rh2Si(010)": {"specific_resistance_fOhm_m2": {"r²SCAN": 2.06, "PBEsol": 2.01, "LAK": 2.11}, "work_of_adhesion_J_m2": {"r²SCAN": 2.93, "PBEsol": 3.15, "RPBE": 2.19}}}, "bonds_and_charges_in_r²SCAN": {"lower Ru | upper Rh2Si": {"spacing_of_the_two_first_layers_A": 2.19, "their_ranges_of_heights_A": [0.18, 0.18], "pairs_of_the_two_materials": {"Ru-Si": {"shortest_A": 2.46, "within_3.07_A": {"per_nm2": 12.8, "mean_A": 2.63}}, "Ru-Rh": {"shortest_A": 2.54, "within_3.44_A": {"per_nm2": 35.8, "mean_A": 2.84}}}, "atoms_at_the_interface": {"lower Ru": {"Ru": {"atoms": 12, "mean_bader_charge_e": 0.0}}, "upper Rh2Si": {"Si": {"atoms": 4, "mean_bader_charge_e": 0.96}, "Rh": {"atoms": 8, "mean_bader_charge_e": -0.5}}}}, "the leads' deeper relaxed planes": {"lower Ru": {"Ru": {"atoms": 24, "mean_bader_charge_e": 0.01}}, "upper Rh2Si": {"Si": {"atoms": 8, "mean_bader_charge_e": 1.09}, "Rh": {"atoms": 16, "mean_bader_charge_e": -0.54}}}, "net_bader_charge_e_per_nm2": {"lower Ru": 0.1, "upper Rh2Si": -0.1}}, "structure": {"about": "The relaxed slab. Its first 24 atoms and its next 24 are perfect crystal, which the lower and the upper lead continue.", "cell_A": [[5.4343, 0.0, 0.0], [0.0, 14.3879, 0.0], [0.0, 0.0, 32.0]], "atoms_A": [["Ru", 0.0, 0.003, 8.615], ["Ru", 4.076, 2.401, 8.615], ["Ru", 2.717, 4.799, 8.615], ["Ru", 1.359, 7.197, 8.615], ["Ru", 0.0, 9.595, 8.615], ["Ru", 4.076, 11.993, 8.615], ["Ru", 2.717, 0.003, 8.615], ["Ru", 1.359, 2.401, 8.615], ["Ru", 0.0, 4.799, 8.615], ["Ru", 4.076, 7.197, 8.615], ["Ru", 2.717, 9.595, 8.615], ["Ru", 1.359, 11.993, 8.615], ["Ru", 1.359, 13.585, 6.5], ["Ru", 0.0, 1.596, 6.5], ["Ru", 4.076, 3.994, 6.5], ["Ru", 2.717, 6.392, 6.5], ["Ru", 1.359, 8.79, 6.5], ["Ru", 0.0, 11.187, 6.5], ["Ru", 4.076, 13.585, 6.5], ["Ru", 2.717, 1.596, 6.5], ["Ru", 1.359, 3.994, 6.5], ["Ru", 0.0, 6.392, 6.5], ["Ru", 4.076, 8.79, 6.5], ["Ru", 2.717, 11.187, 6.5], ["Si", 2.58, 1.675, 23.105], ["Si", 2.58, 8.869, 23.105], ["Si", 5.297, 3.779, 23.105], ["Si", 5.297, 10.973, 23.105], ["Rh", 3.651, 13.907, 23.105], ["Rh", 3.651, 6.714, 23.105], ["Rh", 0.934, 13.129, 23.105], ["Rh", 0.934, 5.935, 23.105], ["Rh", 0.218, 1.44, 23.105], ["Rh", 0.218, 8.634, 23.105], ["Rh", 2.935, 4.014, 23.105], ["Rh", 2.935, 11.208, 23.105], ["Si", 5.01, 0.182, 25.096], ["Si", 5.01, 7.376, 25.096], ["Si", 2.293, 12.466, 25.096], ["Si", 2.293, 5.272, 25.096], ["Rh", 3.938, 2.338, 25.096], ["Rh", 3.938, 9.532, 25.096], ["Rh", 1.221, 3.117, 25.096], ["Rh", 1.221, 10.31, 25.096], ["Rh", 1.937, 0.417, 25.096], ["Rh", 1.937, 7.611, 25.096], ["Rh", 4.654, 12.231, 25.096], ["Rh", 4.654, 5.037, 25.096], ["Ru", 1.167, 13.445, 14.983], ["Ru", 0.033, 1.607, 14.996], ["Ru", 4.026, 3.946, 14.874], ["Ru", 2.855, 6.317, 14.941], ["Ru", 1.367, 8.869, 14.885], ["Ru", 0.081, 11.072, 14.893], ["Ru", 3.931, 13.748, 14.997], ["Ru", 2.684, 1.702, 14.908], ["Ru", 1.335, 4.092, 14.89], ["Ru", 0.099, 6.479, 14.947], ["Ru", 4.083, 8.75, 14.859], ["Ru", 2.758, 11.168, 15.038], ["Ru", 5.378, -0.003, 12.906], ["Ru", 4.083, 2.373, 12.832], ["Ru", 2.717, 4.786, 12.824], ["Ru", 1.408, 7.197, 12.836], ["Ru", 0.002, 9.579, 12.815], ["Ru", 4.071, 12.026, 12.885], ["Ru", 2.641, 0.021, 12.884], ["Ru", 1.35, 2.421, 12.851], ["Ru", 5.425, 4.814, 12.83], ["Ru", 4.12, 7.159, 12.843], ["Ru", 2.723, 9.601, 12.844], ["Ru", 1.367, 11.961, 12.868], ["Ru", 1.337, 13.584, 10.743], ["Ru", 5.428, 1.58, 10.727], ["Ru", 4.071, 3.981, 10.723], ["Ru", 2.727, 6.389, 10.722], ["Ru", 1.365, 8.788, 10.723], ["Ru", -0.005, 11.202, 10.745], ["Ru", 4.054, 13.59, 10.743], ["Ru", 2.704, 1.594, 10.728], ["Ru", 1.352, 3.989, 10.709], ["Ru", 0.018, 6.396, 10.726], ["Ru", 4.074, 8.779, 10.715], ["Ru", 2.729, 11.195, 10.742], ["Si", 5.099, 0.246, 17.092], ["Si", 4.918, 7.504, 17.092], ["Si", 2.307, 12.415, 17.118], ["Si", 2.257, 5.155, 17.094], ["Rh", 3.974, 2.385, 17.145], ["Rh", 3.904, 9.605, 17.246], ["Rh", 1.239, 3.02, 17.202], ["Rh", 1.213, 10.293, 17.18], ["Rh", 2.081, 0.383, 17.09], ["Rh", 1.879, 7.536, 17.096], ["Rh", 4.695, 12.268, 17.071], ["Rh", 4.662, 5.115, 17.108], ["Si", 2.579, 1.673, 19.132], ["Si", 2.554, 8.854, 19.106], ["Si", 5.311, 3.789, 19.098], ["Si", 5.266, 10.98, 19.133], ["Rh", 3.688, 13.906, 19.122], ["Rh", 3.659, 6.716, 19.109], ["Rh", 0.949, 13.13, 19.091], ["Rh", 0.957, 5.931, 19.131], ["Rh", 0.216, 1.422, 19.145], ["Rh", 0.213, 8.628, 19.133], ["Rh", 2.961, 4.017, 19.123], ["Rh", 2.916, 11.235, 19.162], ["Si", 5.014, 0.176, 21.131], ["Si", 5.003, 7.372, 21.12], ["Si", 2.289, 12.475, 21.135], ["Si", 2.297, 5.275, 21.119], ["Rh", 3.942, 2.327, 21.123], ["Rh", 3.934, 9.522, 21.111], ["Rh", 1.229, 3.128, 21.107], ["Rh", 1.216, 10.32, 21.125], ["Rh", 1.942, 0.414, 21.113], ["Rh", 1.935, 7.615, 21.116], ["Rh", 4.657, 12.233, 21.119], ["Rh", 4.657, 5.034, 21.114]]}, "run_times": ["r²SCAN relaxation of a bulk crystal, in our DFT code (2 atoms): 7 s on 8 vCPUs (AMD EPYC).", "r²SCAN relaxation of a bulk crystal, in our DFT code (12 atoms): 22 s on 16 vCPUs (AMD EPYC).", "r²SCAN relaxation of the bulk crystals on their common plane lattice, in our DFT code (12 atoms): 32 s on 16 vCPUs (AMD EPYC).", "search for the stack's forms with the learned potentials PET-MAD-XS and PET-MAD, 2 runs (120 atoms): 669 to 772 s each on 16 vCPUs (AMD EPYC, Intel Xeon).", "r²SCAN relaxation of the stack, in our DFT code, 2 runs (120 atoms): 1,025 to 1,476 s each on 16 vCPUs (AMD EPYC, Intel Xeon).", "r²SCAN single point, in our DFT code, 2 runs (120 atoms): 54 to 65 s each on one H100.", "r²SCAN relaxation of one of the parted halves, in our DFT code, 2 runs (60 atoms): 46 to 188 s each on 16 vCPUs (AMD EPYC, Intel Xeon).", "r²SCAN single point, in our DFT code, 2 runs (60 atoms): 483 to 895 s each on 16 vCPUs (AMD EPYC, Intel Xeon).", "PBEsol relaxation of a bulk crystal, in our DFT code (2 atoms): 10 s on 8 vCPUs (AMD EPYC).", "PBEsol relaxation of a bulk crystal, in our DFT code (12 atoms): 23 s on 16 vCPUs (AMD EPYC).", "PBEsol single point, in our DFT code, 2 runs (60 atoms): 178 to 418 s each on 16 vCPUs (AMD EPYC, Intel Xeon).", "RPBE relaxation of a bulk crystal, in our DFT code (2 atoms): 7 s on 8 vCPUs (AMD EPYC).", "RPBE relaxation of a bulk crystal, in our DFT code (12 atoms): 70 s on 16 vCPUs (Intel Xeon).", "RPBE single point, in our DFT code, 2 runs (60 atoms): 229 to 452 s each on 16 vCPUs (AMD EPYC, Intel Xeon).", "PBEsol single point, in our DFT code (120 atoms): 33 s on one H100.", "RPBE single point, in our DFT code (120 atoms): 32 s on one H100.", "r²SCAN transmission in our DFT code, 2 runs (252 atoms): 189 to 200 s each on one H100.", "PBEsol transmission in our DFT code (252 atoms): 145 s on one H100.", "LAK transmission in our DFT code (252 atoms): 210 s on one H100."]}